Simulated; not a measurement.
{"formula": "NaBO2", "space_group": "R-3c", "property": "spin–orbit splittings at the band edges", "method": {"name": "r²SCAN with spin–orbit coupling", "program": "dft", "known_error": "In our tests on 11 semiconductors with no atom heavier than tellurium, r²SCAN's split-off energies were typically 5% under the measured ones (in Carrier and Wei, arXiv:cond-mat/0403409), while its gaps are usually too narrow, and its spin splittings have had only one test against measurement (Sakano et al., arXiv:1205.3005)."}, "notes": ["The bands, and so the gap, were made self-consistent with spin–orbit coupling, with no atom moved.", "The crystal has an inversion, which with time reversal keeps every level twofold, so no band's spins are split.", "The remaining notes are on the crystal's structure and ground state.", "The gap in r²SCAN is typically 20 to 30% too narrow, by our tests."], "values": {"r²SCAN_gap_without_the_coupling_eV": 4.91, "r²SCAN_gap_with_the_coupling_eV": 4.91, "valence_top_at": "Γ", "conduction_bottom_at": "Γ", "valence_spin_splitting_meV": 0, "valence_spin_splitting_coefficient_α_eV_Å": 0, "conduction_spin_splitting_meV": 0, "conduction_spin_splitting_coefficient_α_eV_Å": 0}, "structure": {"cell": {"a": 11.861, "c": 6.346}, "sites": [["Na", "18e", 0.4376, 0, 0.25], ["B", "18e", 0.1213, 0, 0.25], ["O", "18e", 0.2315, 0, 0.25], ["O", "18e", 0.8834, 0, 0.25]], "relaxed_in": "r²SCAN", "starting_structure": "a calculated one from the Materials Project"}, "ground_state": {"method": "r²SCAN", "program": "dft", "energy_above_hull_meV_per_atom": 0, "magnetic_order": "none"}, "notes_on_the_results": {"notes": ["Without the coupling, neither edge is a threefold level that lies clear of the other bands, so no split-off energy is given."]}, "run_times": {"this_property": ["r²SCAN+SOC single point with band energies (24 atoms, 54 k-points, with a search for the band edges over many further k-points): 11 s on 16 vCPUs (AMD EPYC)."]}}